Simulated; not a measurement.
{"fragment": "SiH3F", "formula": "SiH3F", "face": "Rh(100)", "about": "Part of a network of reactions for the thermal atomic layer deposition of Rh on itself. The slab was cut from the crystal at rev-vdW-DF2's lattice (a = 3.811 Å), and is 7.6 Å thick, with its lowest 60% of atoms held. In rev-vdW-DF2 its surface energy is 14% above that of the lowest face that was tried, (111). In rev-vdW-DF2's tests of this slab with Cl, CO and an adatom, a finer k-mesh than the energies' moved an energy of adsorption by up to 0.01 eV (0.6%), a wider cell (where the site was the same) by 0.007 eV (0.4%), and more held layers by 0.02 eV (1.1%), where the percentages are of those energies' mean size.", "method": "Plane-wave PAW DFT. rev-vdW-DF2 made the structures and vibrations, from starts that learned potentials proposed, and r²SCAN+rVV10, optB88-vdW and RPBE are single points on those structures. optB88-vdW is close kin to rev-vdW-DF2, so their agreement shows little, and RPBE has no dispersion, so it binds large fragments too weakly. A star marks what is adsorbed. Each fragment is alone in its cell on a clean face, where a film that grows is crowded and rough. Energies are electronic, with no zero-point energy unless they say so. The slab is Rh80, with its lowest 48 atoms held, in a cell of 1.16 nm² by 25 Å, with a dipole correction. Its k-mesh is 2×2 shifted for structures and 3×3 for energies, which are extrapolated from a Gaussian smearing of 0.2 eV. Each energy had a search for lower electronic states. rev-vdW-DF2's also tested for a magnet, and the other methods have spin only where it found one. Free molecules and solids were relaxed in rev-vdW-DF2 too, in cells and meshes of their own, and each method has one cutoff for them and the slab. Atoms count as bonded within 1.22 times the sum of their covalent radii plus 0.1 Å, and hollows of different stacking aren't told apart. Wavenumbers are with the slab held still, so by the reduced mass the stretch of a bond to one of its atoms is too low, by up to about half where that atom is much the lighter.", "search": "The learned potential PET-MAD relaxed 40 starts, which were made by bringing the free molecule down onto the face, so a form that lies behind a barrier isn't among them. Another learned potential relaxed 96 more starts. DFT relaxed 2 of the proposed structures.", "known_errors": ["Against 9 binding energies of H, O and small molecules on Ru, Rh and Ir, derived from measurements, the mean absolute error was 0.33 eV (29% of the mean size) in rev-vdW-DF2, 0.49 (43%) in r²SCAN+rVV10, 0.33 (29%) in optB88-vdW and 0.29 (25%) in RPBE. In rev-vdW-DF2, all of them were too strong. RPBE's error is mostly that of NH₃ and two alkanes, which it binds too weakly or not at all. In rev-vdW-DF2, 7 differences between them of over 0.2 eV (0.61 on average) were 25% off, and 100% had the right sign. So rev-vdW-DF2 missed our pass mark (0.2 eV and 25%, with differences under 50% off and 85% right in sign). Trends between faces are barely tested. No measured case had a halogen, a precursor or a large ligand, or was on Mo or a compound.", "A random 75 early fragments were searched again, about three times as hard and from another seed. In rev-vdW-DF2 that found a state over 0.1 eV lower (3% of a mean formation energy) in 6 of them, by at most 0.8 eV. The larger ones among them had had about 50 to 65 starts on PET-MAD, where later ones have 112."], "first_starts_that_became_something_else_on_PET-MAD": {"SiF* + 3 H*": 29, "SiHF* + 2 H*": 11}, "outcome": "No minimum was found in which it stays whole. In rev-vdW-DF2 the lowest of its starts relaxed to SiF* + 3 H*.", "run_times": ["a search for a fragment's poses with the learned potential PET-MAD (85 atoms): 442 s on 16 vCPUs (Intel Xeon).", "relaxations with a learned potential, and not DFT (85 atoms): 22 s on one shared H100.", "rev-vdW-DF2 relaxation of a slab, 3 runs (80 to 85 atoms): 67 to 343 s each on 16 vCPUs (AMD EPYC, Intel Xeon).", "rev-vdW-DF2 single point on a slab, with a search for lower electronic states, 2 runs (80 atoms): 36 to 509 s each on 16 vCPUs (AMD EPYC).", "r²SCAN+rVV10 single point on a slab, with a search for lower electronic states (80 atoms): 157 s on 16 vCPUs (AMD EPYC).", "optB88-vdW single point on a slab, with a search for lower electronic states (80 atoms): 129 s on 16 vCPUs (Intel Xeon).", "RPBE single point on a slab, with a search for lower electronic states (80 atoms): 153 s on 16 vCPUs (Intel Xeon)."]}